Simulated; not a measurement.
{"formula": "ZrTiZn6", "space_group": "P-6m2", "property": "electric field gradients and quadrupole couplings", "method": {"name": "r²SCAN", "program": "dft", "known_error": "In our tests on 74 crystals, 83 quadrupole couplings of various elements lay typically 10% from the measured ones, and within 25% four times in five, though small ones can be far off."}, "notes": ["The gradients are for atoms at rest. Vzz is the tensor's principal value of largest size. A coupling is the size of eQVzz/h, for the isotope's tabulated quadrupole moment Q (Stone, IAEA, INDC(NDS)-0833, 2021). A site's number counts its element's sites in the structure's order."], "caution": "Some of these results are doubtful; see the notes after them.", "values": {"sites": {"Zr": {"Vzz_1e21_V_per_m2": 5.38, "asymmetry": 0.0, "isotope": "91Zr", "quadrupole_coupling_size_MHz": 22.9, "highest_NQR_line_MHz": 6.87}, "Ti": {"Vzz_1e21_V_per_m2": 1.44, "asymmetry": 0.0, "isotope": "49Ti", "quadrupole_coupling_size_MHz": 8.6, "highest_NQR_line_MHz": 1.84}, "Zn1": {"Vzz_1e21_V_per_m2": 4.43, "asymmetry": 0.75, "Vzz_axis": "at right angles to c", "isotope": "67Zn", "quadrupole_coupling_size_MHz": 13.1, "highest_NQR_line_MHz": 3.6}, "Zn2": {"Vzz_1e21_V_per_m2": 4.09, "asymmetry": 0.37, "Vzz_axis": "at right angles to c", "isotope": "67Zn", "quadrupole_coupling_size_MHz": 12.1, "highest_NQR_line_MHz": 3.53}}}, "structure": {"cell": {"a": 5.722, "c": 4.309}, "sites": [["Zr", "1a", 0, 0, 0], ["Ti", "1d", "1/3", "2/3", 0.5], ["Zn", "3j", 0.5024, 0.4976, 0], ["Zn", "3k", 0.8232, 0.1768, 0.5]], "relaxed_in": "r²SCAN", "starting_structure": "a calculated one from the Alexandria database"}, "ground_state": {"method": "r²SCAN", "program": "dft", "energy_above_hull_meV_per_atom": 36, "magnetic_order": "none"}, "notes_on_the_results": {"notes": ["At Zr and Ti, a coarser mesh of k-points may change the gradient by up to a quarter, or by 0.04 × 10²¹ V/m² where it is small."]}, "run_times": {"this_property": ["r²SCAN single point with electric field gradients (8 atoms, 3,724 k-points): 22 s on 16 vCPUs (AMD EPYC).", "r²SCAN single point with electric field gradients (8 atoms, 1,815 k-points): 48 s on 4 vCPUs (AMD EPYC).", "Together these used 9.1 vCPU-minutes."]}}